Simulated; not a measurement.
{"formula": "Cs2Al2O(AsO4)2", "space_group": "P-1", "property": "electronic permittivity and Born charges", "method": {"name": "HSE06 perturbation theory, with the ions held, on the structure from r²SCAN", "program": "dft", "known_error": "In our tests of HSE06 on 19 crystals without moments, the electronic permittivity was typically 2% from the measured one, and at worst 35% too low."}, "notes": ["The indices and the reflectance, at normal incidence, hold well below the gap and above the vibrations, and the polarisability is by Clausius and Mossotti's relation. A single permittivity is a mean over directions, and the single index and the reflectance follow from the mean electronic permittivity. The principal indices are listed lowest first, and the birefringence is their spread.", "Tensors have x along a and y in the plane of a and b, and a Born tensor is that of the atom at its site's listed position, with a row for each direction of the field. An element's sites are numbered in the structure's order.", "The structure's stability wasn't tested in HSE06.", "The remaining notes are on the crystal's structure and ground state.", "The gap in r²SCAN is typically 20 to 30% too narrow, by our tests."], "structure": {"cell": {"a": 5.028, "b": 7.25, "c": 8.212, "alpha": 95.26, "beta": 107.07, "gamma": 108.25}, "sites": [["Cs", "2i", 0.2141, 0.801, 0.6538], ["Al", "2i", 0.1659, 0.2329, 0.9751], ["As", "2i", 0.375, 0.6481, 0.2253], ["O", "1a", 0, 0, 0], ["O", "2i", 0.0431, 0.6805, 0.1926], ["O", "2i", 0.2887, 0.3984, 0.1777], ["O", "2i", 0.4017, 0.2492, 0.5745], ["O", "2i", 0.5075, 0.7516, 0.0736]], "relaxed_in": "r²SCAN", "starting_structure": "a calculated one from the Materials Cloud three-dimensional crystals database, as copied in the data set Massive Atomic Diversity"}, "values": {"electronic_permittivity": 2.47, "refractive_index": 1.57, "principal_refractive_indices": [1.562, 1.572, 1.582], "birefringence": 0.021, "reflectance_below_the_gap": 0.049, "electronic_polarisability_Å3_per_formula_unit": 20.9, "electronic_permittivity_tensor": [[2.48, 0.02, 0.01], [0.02, 2.46, 0.03], [0.01, 0.03, 2.47]], "born_charges_e": [{"site": "Cs", "mean": 1.33, "tensor": [[1.38, 0.01, -0.03], [0.01, 1.24, -0.07], [0.01, -0.06, 1.38]]}, {"site": "Al", "mean": 2.76, "tensor": [[2.88, -0.2, 0.24], [0.17, 2.92, 0.22], [-0.25, -0.07, 2.5]]}, {"site": "As", "mean": 3.24, "tensor": [[3.35, 0.12, -0.09], [-0.03, 3.16, 0.13], [0.1, 0.19, 3.21]]}, {"site": "O1", "mean": -1.87, "tensor": [[-1.47, -0.15, -0.01], [-0.32, -2.79, 0.06], [0.1, 0.14, -1.36]]}, {"site": "O2", "mean": -1.64, "tensor": [[-2.27, 0.41, -0.6], [0.29, -1.2, 0.15], [-0.41, 0.17, -1.44]]}, {"site": "O3", "mean": -1.66, "tensor": [[-1.23, 0.17, 0.08], [0.15, -2.14, -0.61], [0.11, -0.44, -1.61]]}, {"site": "O4", "mean": -1.41, "tensor": [[-1.3, -0.06, -0.12], [-0.04, -1.17, -0.13], [-0.16, -0.15, -1.78]]}, {"site": "O5", "mean": -1.69, "tensor": [[-2.07, -0.38, 0.51], [-0.38, -1.41, 0.28], [0.55, 0.28, -1.59]]}]}, "ground_state": {"method": "r²SCAN", "program": "dft", "energy_above_hull_meV_per_atom": 0, "magnetic_order": "none"}, "run_times": {"this_property": ["HSE06 single point (15 atoms, 12 k-points): 8 s on 16 vCPUs (AMD EPYC).", "HSE06 DFPT permittivity and Born charges with their ground state (15 atoms, 12 k-points, further k-points of its own for the field's response): 63 s on 16 vCPUs (AMD EPYC).", "Together these used 19 vCPU-minutes."]}}